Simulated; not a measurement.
{"formula": "SrPd2Pt3", "space_group": "P6/mmm", "property": "optical response and colour of a metal", "method": {"name": "r²SCAN", "program": "dft", "known_error": "In our tests on 21 metals, its reflectance near 633 nm missed the measured one by 4 percentage points in the median, but by 19 to 28 in copper, TiN and AuAl₂, and in an earlier test by 38 in VN."}, "notes": ["The spectrum is that of independent particles, without local fields or spin–orbit coupling. The free electrons' damping isn't calculated, but taken as 0.1 eV. The transitions between bands are smeared by 0.1 eV, and their lifetimes, which would smooth peaks and dips, are left out.", "A reflectance is a flat surface's at normal incidence, and the colour is that of its mirror reflection in daylight. They and ε are means over polarisations. The film is free-standing and has that mean ε, and the sunlight is AM1.5G. The sphere is far smaller than the wavelength, and a value for a range is a mean over photon energy.", "The lowest plasmon is taken as the first energy at which ε₁ rises through zero with an ε₂ under 2, or under 5 if that zero is sharp."], "values": {"unscreened_plasma_energy_of_free_electrons_eV": 4.81, "least_unscreened_plasma_energy_over_polarisations_eV": 4.66, "polarisation_of_plasmon_and_onset": "none, as they are those of the mean ε", "lowest_plasmon_eV": null, "interband_onset_eV": null, "reflectance_percent": {"450 nm": 63, "550 nm": 64, "633 nm": 64, "650 nm": 65}, "permittivity_at_633_nm": {"ε1": -9.8, "ε2": 22}, "interband_ε2": {"0.5 eV": 86, "0.75 eV": 32, "1 eV": 42, "1.25 eV": 37, "1.5 eV": 27, "2 eV": 21, "3 eV": 11, "5 eV": 4.4}, "plasmonic_quality_−ε1/ε2_at_633_nm": 0.45, "colour_CIELAB": {"L*": 84, "a*": 0, "b*": 1, "C*": 1}, "sunlight_absorbed_by_an_opaque_piece_percent": 33, "daylight_through_a_10_nm_film_percent": 21, "width_of_hyperbolic_range_eV": 0.0, "absorption_of_a_small_sphere_in_water_um2_per_um3": {"400 to 700 nm": 16, "700 to 1350 nm": 4.2}, "mean_interband_ε2_from_800_to_2500_nm": 40}, "structure": {"cell": {"a": 5.405, "c": 4.391}, "sites": [["Sr", "1a", 0, 0, 0], ["Pd", "2c", "1/3", "2/3", 0], ["Pt", "3g", 0.5, 0, 0.5]], "relaxed_in": "r²SCAN", "starting_structure": "a calculated one from the Open Quantum Materials Database"}, "ground_state": {"method": "r²SCAN", "program": "dft", "energy_above_hull_meV_per_atom": 0, "magnetic_order": "none"}, "notes_on_the_results": {"notes": ["The free electrons' plasma energy is 4.81 eV (4.7 across c and 5.1 along c). The mean ε₁ first rises through zero at 7.01 eV, but with an ε₂ of 2.6 that is too damped to count as a plasmon. With such a loss a zero counts only if its width is under a fifth of its energy, and this one's width is 3.36 eV. The mean ε has no plasmon up to 24 eV. By axis, the lowest plasmons are: none under 8 eV (a zero at 6.96 eV is too damped) across c and 6.71 eV along c.", "The mean ε₂ of the transitions between bands is already over 1 at 0.3 eV, the lowest energy that is looked at, so no onset is given.", "At 633 nm, depending on the polarisation, it reflects 62% across c and 69% along c, a contrast of 8 points by the unrounded values.", "The absorption of a small sphere of it in water has no strong, clear peak between 0.5 and 5 eV, but rises to 117 μm² per μm³ by 5 eV. The sphere's plasmon needs ε₁ near −3.5 and a small ε₂.", "From 6.97 eV to 7.17 eV, ε₁ is negative for one polarisation and positive for another, and that is the widest of several such stretches. But to count as hyperbolic it has to be larger in size than ε₂ in both, and no such range is 0.05 eV wide. Within that stretch it comes nearest at 7.06 eV, where ε is 0.21 + 2.7i across c and −0.18 + 2.3i along c."]}, "run_times": {"this_property": ["r²SCAN single point with independent-particle optics (6 atoms, 640 k-points, 63 empty bands, k·p interpolation between the k-points): 11 min on 4 vCPUs (AMD EPYC)."]}}